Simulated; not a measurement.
{"formula": "YZn9In2", "space_group": "R-3m", "property": "Bader charges", "method": {"name": "r²SCAN, with Bader's analysis of the density", "program": "our DFT code", "known_error": "In our tests on over 100 crystals, our DFT code's and VASP's mean charges of an element differed by 0.01 e in the median, and by about 0.3 e at most, in perchlorates, where our DFT code's match a calculation with all the electrons."}, "notes": ["Sites are numbered by element in the order of the structure's list, and are given only where an element's atoms differ by 0.05 e or more.", "A Bader charge is not an oxidation state: in a salt it's usually smaller, and in an alloy it also counts how the atoms share the space.", "Our own script averages the atoms' charges, and gives any maximum of the density on a bond between two like atoms of a non-metal or metalloid to those atoms.", "Electrons between the atoms, as in an electride, count as an atom's unless the density has a maximum there."], "values": {"mean_charges_e": {"Y": 1.61, "Zn": -0.2, "In": 0.07}, "charges_of_unlike_sites_e": {"Zn1": -0.16, "Zn2": -0.31, "Zn3": -0.16}, "mean_basin_volumes_Å3": {"Y": 16.7, "Zn": 15.9, "In": 22.3}}, "structure": {"cell": {"a": 5.355, "c": 24.735}, "sites": [["Y", "3a", 0, 0, 0], ["Zn", "3b", 0, 0, 0.5], ["Zn", "6c", 0, 0, 0.3319], ["Zn", "18h", 0.1658, 0.8342, 0.25], ["In", "6c", 0, 0, 0.1384]], "relaxed_in": "r²SCAN", "starting_structure": "a calculated one from the Alexandria database"}, "ground_state": {"method": "r²SCAN", "program": "our DFT code", "energy_above_hull_meV_per_atom": 101, "magnetic_order": "none"}, "run_times": {"this_property": ["Our DFT code, r²SCAN single point with Bader charges (12 atoms, 500 k-points): 26 s on 4 vCPUs (Intel Xeon)."]}}